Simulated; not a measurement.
{"title": "GaCl₃(g) → GaCl₂* + Cl*, at two bonded surface atoms (bare In and bare P) on InP(110)", "sort": "dissociative adsorption", "process": "epitaxy on InP from the vapour, or its doping, pretreatment or contamination", "equation": "GaCl₃(g) → GaCl₂* + Cl*", "surface": "InP(110): unreconstructed, and the face of cleavage rather than the usual one of growth. It is clean. The site is two bonded surface atoms (In and P), which are bare. In the equation, * marks a group on the surface.", "molecules": ["gallium trichloride"], "series": [{"series": "dissociative adsorption, as the reaction changes (crystal: InP; face: (110); cover of the other sites: none; at two bonded surface atoms (bare In and bare P))", "what_changes": "the reaction", "here": "GaCl₃(g) → GaCl₂* + Cl*"}, {"series": "dissociative adsorption, as the face changes (reaction: GaCl₃(g) → GaCl₂* + Cl*; crystal: InP; cover of the other sites: none)", "what_changes": "the face", "here": "(110), at two bonded surface atoms (bare In and bare P)"}, {"series": "dissociative adsorption, as the crystal changes (reaction: GaCl₃(g) → GaCl₂* + Cl*; face: (110); cover of the other sites: none; site: two bonded surface atoms)", "what_changes": "the crystal", "here": "InP, at two bonded surface atoms (bare In and bare P)"}, {"series": "dissociative adsorption, as the site changes (reaction: GaCl₃(g) → GaCl₂* + Cl*; crystal: InP; face: (110); cover of the other sites: none)", "what_changes": "the site", "here": "at two bonded surface atoms (bare In and bare P)"}], "method": {"slab": "The slab has 5 atomic layers, and was built at the bulk's r²SCAN+rVV10 lattice constants. Its lowest layer is held, as is the underside's ending of H. The top's reconstruction and cover were chosen, and weren't tested against others. For this record DFT relaxed all but the 24 held atoms of the slab's 72 (In₃₀P₃₀H₁₂), in a periodic cell of 12.49 by 11.77 Å at 90° (1.47 nm²) that is 25 Å high.", "dft": "Plane-wave PAW DFT in our DFT code, with a cutoff of 510 eV (around which the plane waves fade out), a 2×2 mesh of k-points shifted from Γ by 0.5 and 0.5 of a step, Gaussian smearing of 0.02 eV and a dipole correction. Each gas is one molecule in a box, at the same cutoff. Structures were converged on r²SCAN+rVV10's own forces, to 0.03 eV/Å unless a doubt says otherwise, by our optimiser, in which a learned potential only chooses the next point. Each energy is then a single point with a search for lower electronic states, magnetic ones included. The values in HSE06-D3(BJ), rev-vdW-DF2, RPBE and ωB97M-V are such single points on r²SCAN+rVV10's structures, and not those methods' own minima or saddles. RPBE has no dispersion term, so can put a state that dispersion binds, as it does a large adsorbed molecule, far too high.", "search": "Paths were searched with the potential PET-MAD (PET-MAD-S 1.6, learned from r²SCAN without spin), with D3(BJ) added. From 2 choices of reacting atoms it relaxed 112 poses with the bonds half made, tried to climb from 16 of them to saddles, and drove the bonds from 10 other starts, and found 19 paths, repeats included. The choices were of these sorts: GaCl₂ goes to the In atom and Cl to the P atom; GaCl₂ goes to the P atom and Cl to the In atom. One of the lowest paths was then tried in DFT. Each saddle has a negative curvature in DFT, and was followed down on both sides. A lower path, or another reaction altogether, may exist. Any barrier between the gas and the path's start wasn't searched for in DFT.", "zero_point_terms": "They are harmonic, from the vibrations of 10 atoms at and around the reacting bonds, with all the others held. Each is for r²SCAN+rVV10's own states, and needn't suit a method whose value is between others.", "warnings": "The optimiser's points go through the program's interface for dynamics, which can warn of a trajectory's energy whenever the search jumps to an unrelated structure. A real change of electronic state at a given structure shows against its single point, and is then listed as a doubt."}, "known_errors": ["This sort of step missed our check against measurements. Against 3 measured activation energies of hydrides' and HCl's sticking on Si(001) and Ge(001), with zero-point terms added and the lowest of our mechanisms for each, r²SCAN+rVV10 was off by 0.33 eV on average (98% of their mean size), and too low in each. On the same structures the error was 0.26 eV (77%) in HSE06-D3(BJ), 0.21 eV (62%) in rev-vdW-DF2, 0.19 eV (57%) in RPBE. An apparent activation energy of sticking is only a rough measure of the saddle's energy from the gas.", "In 94 random steps of this kind, a second search with two to four times the tries found a path more than 0.1 eV lower, or one with no barrier, in 6, where barriers averaged 1.0 eV. Six slower ones hadn't ended, and neither search can find a mechanism that wasn't among its routes.", "On our structures, mostly of non-metals, VASP's single points repeated 133 of r²SCAN+rVV10's barriers to 0.008 eV on average (1% of their mean size), and 159 reaction energies to 0.012 eV (1%). A finer k-mesh moved such values by under 0.01 eV on average (under 1%), and by 0.17 eV at most.", "Energies are electronic ones, extrapolated to no smearing, with no zero-point, thermal or entropy terms and no spin–orbit coupling. They hold for this slab and coverage, and the slab's size wasn't varied for this case."], "reacting_bonds": {"site_and_mechanism": "GaCl₂ goes to the P atom and Cl to the In atom", "bonds_to_form": ["Ga73–P4", "Cl74–In8"], "bonds_to_break": ["Ga73–Cl74"]}, "outcome": "One saddle was found on the path.", "values": [{"quantity": "barrier", "definition": "The energy of the saddle less that of the path's start.", "eV": {"r²SCAN+rVV10": 0.89, "HSE06-D3(BJ)": 0.84, "rev-vdW-DF2": 0.78, "RPBE": 0.65, "ωB97M-V": 0.83}, "agreement": "The slab's 4 methods with dispersion span 0.11 eV, or 12% of r²SCAN+rVV10's value.", "zero_point_term_to_add_eV": {"r²SCAN+rVV10": -0.01}}, {"quantity": "saddle's energy from the gas", "definition": "The energy of the saddle less that of the reactants apart. It's negative where the saddle lies below the gas's level.", "eV": {"r²SCAN+rVV10": -1.65, "HSE06-D3(BJ)": -1.87, "rev-vdW-DF2": -1.47, "RPBE": -0.63, "ωB97M-V": -1.7}, "agreement": "The slab's 4 methods with dispersion agree on the sign, and span 0.40 eV, or 24% of r²SCAN+rVV10's value. RPBE, without dispersion, has the same sign as r²SCAN+rVV10.", "zero_point_term_to_add_eV": {"r²SCAN+rVV10": 0.01}}, {"quantity": "reverse barrier", "definition": "The energy of the saddle less that of the path's end.", "eV": {"r²SCAN+rVV10": 0.26, "HSE06-D3(BJ)": 0.26, "rev-vdW-DF2": 0.23, "RPBE": 0.01, "ωB97M-V": 0.28}, "agreement": "The slab's 4 methods with dispersion span 0.05 eV, or 19% of r²SCAN+rVV10's value.", "zero_point_term_to_add_eV": {"r²SCAN+rVV10": 0.0}}, {"quantity": "adsorption energy", "definition": "The energy of the path's start less that of the reactants apart. It's negative where the gas binds, before it reacts. Only places near the reacting sites were searched.", "eV": {"r²SCAN+rVV10": -2.54, "HSE06-D3(BJ)": -2.71, "rev-vdW-DF2": -2.25, "RPBE": -1.28, "ωB97M-V": -2.54}, "agreement": "The slab's 4 methods with dispersion agree on the sign, and span 0.46 eV, or 18% of r²SCAN+rVV10's value. RPBE, without dispersion, has the same sign as r²SCAN+rVV10.", "zero_point_term_to_add_eV": {"r²SCAN+rVV10": 0.03}}, {"quantity": "reaction energy", "definition": "The energy of the path's end less that of the reactants apart. It's negative where the step releases energy. The product is the minimum in which this path ends, and may not be the lowest.", "eV": {"r²SCAN+rVV10": -1.91, "HSE06-D3(BJ)": -2.13, "rev-vdW-DF2": -1.71, "RPBE": -0.64, "ωB97M-V": -1.99}, "agreement": "The slab's 4 methods with dispersion agree on the sign, and span 0.42 eV, or 22% of r²SCAN+rVV10's value. RPBE, without dispersion, has the same sign as r²SCAN+rVV10.", "zero_point_term_to_add_eV": {"r²SCAN+rVV10": 0.02}}], "rate_constants": {"about": "log₁₀ of rates in s⁻¹ over one saddle at one site, by harmonic transition-state theory. Each takes its method's energies, and r²SCAN+rVV10's quantum vibrations of the atoms that the zero-point terms cover, with those under 50 cm⁻¹ raised to that. The spread is that of the methods with dispersion. It isn't the whole error, since tunnelling, other paths, anharmonic motion and the other atoms' entropy are left out. None is given where a barrier is too low for the theory, or from a molecule that the method binds by under 3kT. They haven't been checked against measurements, and aren't rates of growth or etching.", "tables": [{"of": "From the path's start over the saddle. The molecule can desorb instead, so this doesn't rank gases by how readily they react.", "rates": [{"celsius": 400, "log10_per_second": {"r²SCAN+rVV10": 6.4, "HSE06-D3(BJ)": 6.7, "rev-vdW-DF2": 7.2, "RPBE": 8.1, "ωB97M-V": 6.7}, "spread_in_decades": 0.8}, {"celsius": 550, "log10_per_second": {"r²SCAN+rVV10": 7.6, "HSE06-D3(BJ)": 7.8, "rev-vdW-DF2": 8.2, "RPBE": 9.0, "ωB97M-V": 7.9}, "spread_in_decades": 0.6}, {"celsius": 700, "log10_per_second": {"r²SCAN+rVV10": 8.4, "HSE06-D3(BJ)": 8.6, "rev-vdW-DF2": 9.0, "RPBE": 9.6, "ωB97M-V": 8.7}, "spread_in_decades": 0.6}]}, {"of": "Backwards from the path's end over the saddle.", "rates": [{"celsius": 400, "log10_per_second": {"r²SCAN+rVV10": 10.4, "HSE06-D3(BJ)": 10.4, "rev-vdW-DF2": 10.6, "RPBE": null, "ωB97M-V": 10.2}, "spread_in_decades": 0.4}, {"celsius": 550, "log10_per_second": {"r²SCAN+rVV10": 10.7, "HSE06-D3(BJ)": 10.8, "rev-vdW-DF2": 10.9, "RPBE": null, "ωB97M-V": 10.6}, "spread_in_decades": 0.3}, {"celsius": 700, "log10_per_second": {"r²SCAN+rVV10": 11.0, "HSE06-D3(BJ)": 11.0, "rev-vdW-DF2": 11.1, "RPBE": null, "ωB97M-V": 10.9}, "spread_in_decades": 0.2}]}]}, "states": {"about": "All of these are r²SCAN+rVV10's, unless a key names another method. An atom's number is its place in the cell, and a bonded neighbour is any atom within about 1.3 times the sum of the covalent radii, which at a saddle can be a mere contact. Energies count from the surface before the step, with any arriving gas far away. An imaginary wavenumber is from DFT's curvature along a direction that the optimiser's model gave, so its size is a lower limit. A slab's gap and edges are those of the whole thin slab at its k-points, surface states and underside included, so they aren't the material's own. Those points omit Γ, so they can overstate even the slab's gap, and serve only to compare states. Where a molecule has no bound empty level, its LUMO is a state of its box. The dipole is the whole cell's, and is positive where its positive end is on top.", "in_order": [{"state": "the surface before the step", "is": "a minimum", "bonded_neighbours_Å": {"P4": "In7 2.51, In8 2.51, In16 2.57", "In8": "P5 2.51, P4 2.51, P20 2.52"}, "bader_charges_e": {"P4": -0.83, "In8": 0.87}, "gap_eV": {"r²SCAN+rVV10": 1.96, "HSE06-D3(BJ)": 2.37}, "band_edges_from_the_vacuum_eV": {"r²SCAN+rVV10": {"highest_filled": -5.62, "lowest_empty": -3.65}, "HSE06-D3(BJ)": {"highest_filled": -5.82, "lowest_empty": -3.45}}, "dipole_e_Å": -0.02}, {"state": "the arriving gas", "is": "a molecule of GaCl₃", "lengths_Å": {"Ga73–Cl74": 2.1}, "bonded_neighbours_Å": {"Ga73": "Cl74 2.10, Cl75 2.10, Cl76 2.10", "Cl74": "Ga73 2.10"}, "bader_charges_e": {"Ga73": 1.61, "Cl74": -0.54}, "homo_lumo_gap_eV": {"r²SCAN+rVV10": 5.66, "HSE06-D3(BJ)": 6.6}}, {"state": "the path's start", "is": "a minimum", "energy_eV": -2.54, "lengths_Å": {"Ga73–P4": 2.32, "Cl74–In8": 4.88, "Ga73–Cl74": 2.14}, "bonded_neighbours_Å": {"P4": "Ga73 2.32, In8 2.56, In7 2.56, In16 2.60", "In8": "P5 2.47, P20 2.49, P4 2.56", "Ga73": "Cl74 2.14, Cl75 2.26, Cl76 2.26, P4 2.32", "Cl74": "Ga73 2.14"}, "bader_charges_e": {"P4": -0.95, "In8": 0.9, "Ga73": 1.45, "Cl74": -0.59, "sum over the atoms from the gas": -0.38}, "gap_eV": {"r²SCAN+rVV10": 1.99, "HSE06-D3(BJ)": 2.42}, "dipole_e_Å": -0.47, "other_bonds_since_the_reactants": "In1–Cl76 and In2–Cl75 formed"}, {"state": "the saddle", "is": "a saddle", "energy_eV": -1.65, "lengths_Å": {"Ga73–P4": 2.24, "Cl74–In8": 2.41, "Ga73–Cl74": 3.48}, "angles_deg": {"Cl74–Ga73–P4": 72, "Ga73–Cl74–In8": 75}, "imaginary_wavenumber_per_cm": 51, "bonded_neighbours_Å": {"P4": "Ga73 2.24, In7 2.55, In16 2.56, In8 2.64", "In8": "Cl74 2.41, P5 2.51, P20 2.54, P4 2.64", "Ga73": "Cl76 2.11, Cl75 2.21, P4 2.24", "Cl74": "In8 2.41"}, "bader_charges_e": {"P4": -0.9, "In8": 1.11, "Ga73": 1.3, "Cl74": -0.64, "sum over the atoms from the gas": -0.49}, "gap_eV": {"r²SCAN+rVV10": 2.02, "HSE06-D3(BJ)": 2.46}, "dipole_e_Å": -0.46, "other_bonds_since_the_reactants": "In2–Cl75 formed"}, {"state": "the path's end", "is": "a minimum", "energy_eV": -1.91, "lengths_Å": {"Ga73–P4": 2.23, "Cl74–In8": 2.38, "Ga73–Cl74": 4.87}, "bonded_neighbours_Å": {"P4": "Ga73 2.23, In7 2.58, In16 2.64, In8 2.69", "In8": "Cl74 2.38, P5 2.50, P20 2.54, P4 2.69", "Ga73": "Cl76 2.18, Cl75 2.18, P4 2.23", "Cl74": "In8 2.38"}, "bader_charges_e": {"P4": -0.87, "In8": 1.13, "Ga73": 1.25, "Cl74": -0.64, "sum over the atoms from the gas": -0.55}, "gap_eV": {"r²SCAN+rVV10": 2.04, "HSE06-D3(BJ)": 2.49}, "dipole_e_Å": -0.24, "other_bonds_since_the_reactants": "In1–Cl76 and In2–Cl75 formed"}]}, "structures": {"about": "Positions in Å of the reacting groups and the atoms that hold them, with the vacuum along +z. The slab is periodic in its plane, so two bonded atoms may be printed a cell apart. The minima and saddles are r²SCAN+rVV10's.", "the path's start": "In1 0.05 -0.36 15.53; In2 4.11 -0.36 15.53; P4 2.08 4.30 15.65; P5 6.29 4.11 16.01; In7 -0.18 5.46 15.32; In8 4.34 5.46 15.32; In16 2.08 2.77 13.55; P20 4.16 7.30 13.65; Ga73 2.08 2.85 17.46; Cl74 2.08 3.88 19.34; Cl75 3.88 1.48 17.48; Cl76 0.28 1.48 17.48", "the saddle": "In1 -0.02 -0.52 15.35; In2 4.12 -0.36 15.49; P4 2.12 4.39 15.44; P5 6.30 4.09 16.00; In7 -0.19 5.48 15.30; In8 4.40 5.70 15.69; In16 2.09 2.72 13.50; P20 4.18 7.29 13.72; Ga73 2.27 3.21 17.34; Cl74 3.71 6.32 17.91; Cl75 3.81 1.64 17.54; Cl76 0.93 3.14 18.97", "the path's end": "In1 0.01 -0.43 15.43; In2 4.14 -0.44 15.47; P4 2.10 4.40 15.57; P5 6.28 4.08 16.01; In7 -0.23 5.45 15.29; In8 4.43 5.74 15.72; In16 2.09 2.79 13.49; P20 4.18 7.25 13.69; Ga73 2.03 2.62 16.91; Cl74 3.97 7.02 17.67; Cl75 3.79 1.54 17.59; Cl76 0.27 1.53 17.58"}, "run_times": ["relaxations with the learned potential PET-MAD and D3(BJ) (72 atoms): 19 s on 8 vCPUs (AMD EPYC).", "search for the step's paths with the learned potential PET-MAD and D3(BJ) (76 atoms): 1,709 s on 16 vCPUs (AMD EPYC).", "r²SCAN+rVV10 relaxation in our DFT code, with the learned potential PET-MAD choosing the steps, 2 runs (72 to 76 atoms): 39 to 67 s each on 16 vCPUs (AMD EPYC).", "r²SCAN+rVV10 single point in our DFT code, with a search for lower electronic states, 5 runs (72 to 76 atoms): 83 to 193 s each on 16 vCPUs (AMD EPYC, Intel Xeon).", "r²SCAN+rVV10 relaxation of a molecule in our DFT code, with the learned potential PET-MAD choosing the steps (4 atoms): 15 s on 8 vCPUs (AMD EPYC).", "r²SCAN+rVV10 single point of a molecule in our DFT code, with a search for lower electronic states (4 atoms): 17 s on 8 vCPUs (AMD EPYC).", "r²SCAN+rVV10 search for saddles and their ends in our DFT code, with the learned potential PET-MAD choosing the steps (76 atoms): 437 s on 16 vCPUs (AMD EPYC).", "rev-vdW-DF2 single point of a molecule in our DFT code, with a search for lower electronic states (4 atoms): 13 s on 8 vCPUs (AMD EPYC).", "RPBE single point of a molecule in our DFT code, with a search for lower electronic states (4 atoms): 8 s on 8 vCPUs (AMD EPYC).", "HSE06-D3(BJ) single point of a molecule in our DFT code, with a search for lower electronic states (4 atoms): 15 s on 8 vCPUs (AMD EPYC).", "ωB97M-V single point of a molecule in our DFT code, with a search for lower electronic states (4 atoms): 29 s on 8 vCPUs (AMD EPYC).", "rev-vdW-DF2 single point in our DFT code, with a search for lower electronic states (72 atoms): 44 s on 16 vCPUs (AMD EPYC).", "RPBE single point in our DFT code, with a search for lower electronic states (72 atoms): 36 s on 16 vCPUs (AMD EPYC).", "HSE06-D3(BJ) single point in our DFT code, with a search for lower electronic states (72 atoms): 19 s on one H100.", "ωB97M-V single point in our DFT code, with a search for lower electronic states (72 atoms): 48 s on one H200.", "rev-vdW-DF2 single points on 3 structures in our DFT code, with a search for lower electronic states (76 atoms): 268 s on 16 vCPUs (Intel Xeon).", "RPBE single points on 3 structures in our DFT code, with a search for lower electronic states (76 atoms): 163 s on 16 vCPUs (AMD EPYC).", "HSE06-D3(BJ) single points on 3 structures in our DFT code, with a search for lower electronic states (76 atoms): 58 s on one H100.", "ωB97M-V single points on 3 structures in our DFT code, with a search for lower electronic states (76 atoms): 171 s on one H100.", "r²SCAN+rVV10 force constants by finite differences in our DFT code, 4 runs (72 to 76 atoms): 343 to 1,119 s each on 16 vCPUs (AMD EPYC, Intel Xeon).", "r²SCAN+rVV10 force constants by finite differences in our DFT code (4 atoms): 50 s on 8 vCPUs (AMD EPYC)."]}